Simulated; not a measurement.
{"material": "Hf4CuSi4", "space_group": "C2/m (12)", "method": "Plane-wave PAW DFT in our DFT code, on a perfect, fully ordered crystal, which may really be disordered, or stable only at another pressure or temperature. The main method, r²SCAN, relaxed it at 0 K within its space group, and searched its primitive cell for a lower electronic or magnetic state. Its Fermi surface is in r²SCAN, PBEsol, LAK (the meta-GGA of Lebeda, Aschebrock and Kümmel), HSE06 and r²SCAN with spin–orbit coupling, all from that structure and any moments, with no further search. Spin–orbit coupling is left out unless it's named. The interpolated bands were cut into sheets at a row of energies, for a thermal mean at 295 K, and Chambers's formula was summed over the electrons' semiclassical orbits on them, without magnetic breakdown. Except in any section on phonons, the scattering isn't calculated. Every state is assumed to have either the same mean free path λ or the same relaxation time, whose size then cancels from the weak-field Hall coefficient.", "definitions": "The Hall tensor R is that of E = (R B) × J, and is negative for electrons. Its mean is a third of its trace. The Hall density is 1/|eR|, from that mean, and counts the carriers only for a single round pocket. ρλ is the resistivity times an equal path, and its mean is that of the mean conductivity. The Hall mobility is the size of the mean R over the mean resistivity, so in an anisotropic metal it mixes directions. It's left out where the anisotropy is extreme, or puts it above the mobility for every choice of axes. The ballistic conductance is per area of the named plane. x lies along a, y in the plane of a and b, and z at right angles to both.", "tests": "Our tests, as shares of a Hall tensor's largest component (or of 0.5e-10 m³/C, if that is more), for assumed scattering: in the main method, finer meshes and sheets moved about 4,000 metals' tensors at 0 K by a median 0.3%, about one in 100 by over 10%, and the worst by 56%. Our own sum over the triangles stands in for the orbits where the usual sheets failed, where ρλ differs over tenfold between directions, or where the tensors at 0 and 295 K lie very far apart. In PBEsol, VASP with BoltzTraP2 repeated 131 cells of up to 8 atoms within a median 2.5% for equal paths and 5% for equal times, though a tenth were over about 20% off, and the worst 73%. The finer settings moved the mean transverse magnetoresistance at 100 T nm by a median 0.3% of itself and up to 20%, where it's over 0.001%. HSE06's k-mesh is twice as coarse as the others', and neither it nor the phonons' meshes were tested.", "lab_check": "Our Hall coefficients missed their lab check, which was fixed beforehand for equal paths. In 15 nonmagnetic compounds at room temperature, two of them silicides and none an aluminide, the main method's differed from the measured ones by a median 59%, with one sign wrong, and 5 of 14 elements' signs were wrong too. For equal times the compounds' differed by 57%, with no sign wrong. With the phonons' own scattering they differed by 39%, with no sign wrong, in the 14 that gave a value. Most of the measurements are of films or were read off figures, and three doubtful ones were left out. Other studies of three of our worst misses, which we looked for only afterwards, differ from those used by up to tenfold and lie nearer to ours, so these figures may overstate our errors up to twofold.", "with_the_phonons'_scattering": "Its phonons weren't calculated, so its stability is unchecked too.", "Hall_coefficient_at_295_K_for_assumed_scattering_1e-10_m3_C": {"r²SCAN": {"equal_mean_free_paths": {"xx": 6.82, "xz": -0.529, "yy": 9.99, "zx": -0.329, "zz": 3.29, "mean": 6.7}, "equal_relaxation_times": {"xx": 6.68, "xz": -0.471, "yy": 13.3, "zx": -0.391, "zz": 4.46, "mean": 8.13}}, "PBEsol": {"equal_mean_free_paths": {"xx": 5.96, "xz": -0.55, "yy": 10.2, "zx": -0.369, "zz": 3.28, "mean": 6.47}, "equal_relaxation_times": {"xx": 5.92, "xz": -0.525, "yy": 13.6, "zx": -0.423, "zz": 4.24, "mean": 7.91}}, "LAK": {"equal_mean_free_paths": {"xx": 5.92, "xz": -0.569, "yy": 9.82, "zx": -0.371, "zz": 3.37, "mean": 6.37}, "equal_relaxation_times": {"xx": 6.09, "xz": -0.387, "yy": 13.2, "zx": -0.313, "zz": 4.65, "mean": 7.96}}, "HSE06": {"equal_mean_free_paths": {"xx": 7.28, "xz": -0.387, "yy": 9.57, "zx": -0.21, "zz": 3.58, "mean": 6.81}, "equal_relaxation_times": {"xx": 7.39, "xz": -0.43, "yy": 12.1, "zx": -0.357, "zz": 4.9, "mean": 8.15}}, "r²SCAN with spin–orbit coupling": {"equal_mean_free_paths": {"xx": 6.67, "xz": -0.511, "yy": 10.0, "zx": -0.312, "zz": 3.21, "mean": 6.64}, "equal_relaxation_times": {"xx": 6.01, "xz": -0.464, "yy": 13.1, "zx": -0.39, "zz": 3.91, "mean": 7.68}}}, "its_mean_for_equal_paths": {"sign": "All 5 methods with a value have it positive, though they share that assumption.", "range_across_methods_1e-10_m3_C": 0.44, "as_percent_of_their_mean_size": 6.7}, "from_that_mean": {"r²SCAN": {"sign": "as of holes", "Hall_density_1e22_per_cm3": 0.932, "Hall_density_per_atom": 0.152, "Hall_mobility_for_each_nm_of_path_cm2_V_s": 3.14}, "PBEsol": {"sign": "as of holes", "Hall_density_1e22_per_cm3": 0.964, "Hall_density_per_atom": 0.157, "Hall_mobility_for_each_nm_of_path_cm2_V_s": 3.05}, "LAK": {"sign": "as of holes", "Hall_density_1e22_per_cm3": 0.98, "Hall_density_per_atom": 0.16, "Hall_mobility_for_each_nm_of_path_cm2_V_s": 2.99}, "HSE06": {"sign": "as of holes", "Hall_density_1e22_per_cm3": 0.916, "Hall_density_per_atom": 0.149, "Hall_mobility_for_each_nm_of_path_cm2_V_s": 3.13}, "r²SCAN with spin–orbit coupling": {"sign": "as of holes", "Hall_density_1e22_per_cm3": 0.94, "Hall_density_per_atom": 0.153, "Hall_mobility_for_each_nm_of_path_cm2_V_s": 3.06}}, "by_band_in_r²SCAN_for_equal_paths": {"about": "The bands near the Fermi level, upwards in energy, but for those with next to no part. Two that a screw axis sticks together on a face of the zone count as one.", "bands": [{"percent_of_the_conductivity": 5.0, "part_of_the_mean_Hall_coefficient_1e-10_m3_C": 1.05}, {"percent_of_the_conductivity": 24.6, "part_of_the_mean_Hall_coefficient_1e-10_m3_C": 2.88}, {"percent_of_the_conductivity": 70.4, "part_of_the_mean_Hall_coefficient_1e-10_m3_C": 2.77}]}, "magnetoresistance": {"about": "The rise of the resistivity in a field, in % and to no finer than 0.001, for equal paths. It depends only on the field times the path. A mean is over fields and currents along x, y and z. These values have no lab check.", "transverse_mean": {"r²SCAN": {"100 T nm": 1.5, "1000 T nm": 45.0}, "PBEsol": {"100 T nm": 1.6, "1000 T nm": 46.0}, "LAK": {"100 T nm": 1.5, "1000 T nm": 45.0}, "HSE06": {"100 T nm": 1.4, "1000 T nm": 43.0}, "r²SCAN with spin–orbit coupling": {"100 T nm": 1.3, "1000 T nm": 44.0}}, "longitudinal_mean": {"r²SCAN": {"100 T nm": 0.94, "1000 T nm": 25.0}, "PBEsol": {"100 T nm": 0.98, "1000 T nm": 26.0}, "LAK": {"100 T nm": 0.95, "1000 T nm": 26.0}, "HSE06": {"100 T nm": 0.88, "1000 T nm": 24.0}, "r²SCAN with spin–orbit coupling": {"100 T nm": 0.79, "1000 T nm": 25.0}}, "in_r²SCAN_at_100_T_nm": {"field along x": {"current along x": 0.64, "current along y": 1.6, "current along z": 1.8}, "field along y": {"current along x": 1.0, "current along y": 1.2, "current along z": 2.0}, "field along z": {"current along x": 1.1, "current along y": 1.6, "current along z": 1.0}}}, "Fermi_surface": {"r²SCAN": {"rho_lambda_1e-16_ohm_m2": {"xx": 18.7, "xz": -0.577, "yy": 22.3, "zx": -0.577, "zz": 23.8, "mean": 21.3}, "mean_speed_1e5_m_s": 4.91, "ballistic_conductance_1e15_S_m2": {"(001)": 0.329, "(100)": 0.381, "(010)": 0.338, "(110)": 0.348, "(101)": 0.343, "(011)": 0.335, "(111)": 0.346}}, "PBEsol": {"rho_lambda_1e-16_ohm_m2": {"xx": 18.8, "xz": -0.61, "yy": 21.9, "zx": -0.61, "zz": 23.6, "mean": 21.2}, "mean_speed_1e5_m_s": 4.51, "ballistic_conductance_1e15_S_m2": {"(001)": 0.331, "(100)": 0.38, "(010)": 0.343, "(110)": 0.352, "(101)": 0.344, "(011)": 0.34, "(111)": 0.35}}, "LAK": {"rho_lambda_1e-16_ohm_m2": {"xx": 18.5, "xz": -0.584, "yy": 22.2, "zx": -0.584, "zz": 24.3, "mean": 21.3}, "mean_speed_1e5_m_s": 5.09, "ballistic_conductance_1e15_S_m2": {"(001)": 0.326, "(100)": 0.383, "(010)": 0.338, "(110)": 0.35, "(101)": 0.341, "(011)": 0.335, "(111)": 0.345}}, "HSE06": {"rho_lambda_1e-16_ohm_m2": {"xx": 18.5, "xz": -0.546, "yy": 23.1, "zx": -0.546, "zz": 24.5, "mean": 21.7}, "mean_speed_1e5_m_s": 5.91, "ballistic_conductance_1e15_S_m2": {"(001)": 0.321, "(100)": 0.38, "(010)": 0.328, "(110)": 0.339, "(101)": 0.338, "(011)": 0.326, "(111)": 0.336}}, "r²SCAN with spin–orbit coupling": {"rho_lambda_1e-16_ohm_m2": {"xx": 18.9, "xz": -0.582, "yy": 22.6, "zx": -0.582, "zz": 24.4, "mean": 21.7}, "mean_speed_1e5_m_s": 4.66, "ballistic_conductance_1e15_S_m2": {"(001)": 0.322, "(100)": 0.375, "(010)": 0.332, "(110)": 0.343, "(101)": 0.336, "(011)": 0.33, "(111)": 0.34}}}, "at_0_K": {"Hall_coefficient_1e-10_m3_C": {"r²SCAN": {"equal_mean_free_paths": {"xx": 7.47, "xz": -0.692, "yy": 10.0, "zx": -0.442, "zz": 3.22, "mean": 6.91}, "equal_relaxation_times": {"xx": 7.25, "xz": -0.608, "yy": 13.4, "zx": -0.505, "zz": 4.41, "mean": 8.35}}}, "largest_change_of_a_component_with_finer_meshes_and_sheets_in_r²SCAN": {"equal_mean_free_paths": {"1e-10_m3_C": 0.02, "percent_of_the_largest_component": 0.2}, "equal_relaxation_times": {"1e-10_m3_C": 0.02, "percent_of_the_largest_component": 0.2}}}, "copper_calculated_likewise": {"Hall_coefficient_at_295_K_1e-10_m3_C": {"with_the_phonons'_scattering": {"r²SCAN": -0.399, "PBEsol": -0.389, "RPBE": -0.477}, "equal_mean_free_paths": {"r²SCAN": -0.357, "PBEsol": -0.358, "LAK": -0.35, "HSE06": -0.375}, "equal_relaxation_times": {"r²SCAN": -0.452, "PBEsol": -0.453, "LAK": -0.444, "HSE06": -0.472}}, "transverse_magnetoresistance_at_100_T_nm_percent": {"r²SCAN": 0.027, "PBEsol": 0.027, "LAK": 0.027, "HSE06": 0.028}}, "structure_in_r²SCAN": {"conventional_cell": {"lengths_A": [9.6805, 3.7361, 8.6216], "angles_deg": [90.0, 109.7, 90.0]}, "primitive_vectors_A": [[4.8402, -1.8681, 0.0], [4.8402, 1.8681, 0.0], [-2.9067, 0.0, 8.1168]], "fractional_sites": [["Hf", 0.1082, 0.1082, 0.3802], ["Hf", 0.8918, 0.8918, 0.6198], ["Hf", 0.2454, 0.2454, 0.8423], ["Hf", 0.7546, 0.7546, 0.1577], ["Cu", 0.0, 0.0, 0.0], ["Si", 0.3858, 0.3858, 0.3864], ["Si", 0.6142, 0.6142, 0.6136], ["Si", 0.463, 0.463, 0.1487], ["Si", 0.537, 0.537, 0.8513]]}, "run_times": ["r²SCAN relaxation of the crystal, with a search for lower electronic states, in our DFT code (9 atoms): 625 s on 32 vCPUs (Intel Xeon).", "r²SCAN Fermi sheets at 295 K, with their orbits in a magnetic field, in our DFT code (9 atoms): 616 s on 16 vCPUs (Intel Xeon).", "r²SCAN Fermi sheets at 0 K, with their orbits in a magnetic field, in our DFT code, 2 runs (9 atoms): 99 to 179 s each on 16 vCPUs (AMD EPYC 9755, Intel Xeon).", "PBEsol Fermi sheets at 295 K, with their orbits in a magnetic field, in our DFT code (9 atoms): 230 s on 16 vCPUs (Intel Xeon).", "LAK Fermi sheets at 295 K, with their orbits in a magnetic field, in our DFT code (9 atoms): 159 s on 16 vCPUs (AMD EPYC).", "HSE06 Fermi sheets at 295 K, with their orbits in a magnetic field, in our DFT code (9 atoms): 408 s on 16 vCPUs (AMD EPYC).", "r²SCAN with spin–orbit coupling Fermi sheets at 295 K, with their orbits in a magnetic field, in our DFT code (9 atoms): 1,274 s on 16 vCPUs (Intel Xeon)."]}